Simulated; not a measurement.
{"series": "TiCl2*, on the clean faces of conductors", "what_changes": "the face", "about": "These values are gathered from the members' own records, and the series may have further members that aren't given here. A pair of members is compared in the methods that have both. The methods disagree on it if two put it in opposite orders, each by more than any stated margin, and it's otherwise too close to tell if one is within that margin. Signs are counted likewise. A percentage is null where the mean size is within the margin. Agreement between methods doesn't show that they're right.", "quantities": [{"quantity": "the energy of Ti(solid) + 2 HCl(g) → TiCl2* + H2(g), in eV", "methods_and_checks": ["Plane-wave PAW DFT. rev-vdW-DF2 made the structures and vibrations, from starts that learned potentials proposed, and r²SCAN+rVV10, optB88-vdW and RPBE are single points on those structures. optB88-vdW is close kin to rev-vdW-DF2, so their agreement shows little, and RPBE has no dispersion, so it binds large fragments too weakly. A star marks what is adsorbed. Each fragment is alone in its cell on a clean face, where a film that grows is crowded and rough. Energies are electronic, with no zero-point energy unless they say so. Against 9 binding energies of H, O and small molecules on Ru, Rh and Ir, derived from measurements, the mean absolute error was 0.33 eV (29% of the mean size) in rev-vdW-DF2, 0.49 (43%) in r²SCAN+rVV10, 0.33 (29%) in optB88-vdW and 0.29 (25%) in RPBE. In rev-vdW-DF2, all of them were too strong. RPBE's error is mostly that of NH₃ and two alkanes, which it binds too weakly or not at all. In rev-vdW-DF2, 7 differences between them of over 0.2 eV (0.61 on average) were 25% off, and 100% had the right sign. So rev-vdW-DF2 missed our pass mark (0.2 eV and 25%, with differences under 50% off and 85% right in sign). Trends between faces are barely tested. No measured case had a halogen, a precursor or a large ligand, or was on Mo or a compound. In all 26 whole reactions that were checked against tabulated enthalpies (of metal halides, carbonyls and RuO₄), all four methods put the way from the gaseous precursor to the film too far uphill, by a mean 1.6 to 1.9 eV a molecule (47% to 57% of the mean size). Their spread doesn't show this error, and how it's shared among the steps is unknown."], "members": [{"member": "Al₃Ti(110)", "rev-vdW-DF2": -3.61, "r²SCAN+rVV10": -3.96, "optB88-vdW": -3.75, "RPBE": -3.06}, {"member": "C49-TiSi₂(021)", "rev-vdW-DF2": -3.82, "r²SCAN+rVV10": -4.05, "optB88-vdW": -3.9, "RPBE": -3.09}, {"member": "C54-TiSi₂(111)", "note": "In DFT 1 of its 5 starts didn't stay whole, and the lowest of those became TiCl* + Cl*, so this minimum may be a high and short-lived one, whose energy is no guide to how strongly the face binds it.", "rev-vdW-DF2": -3.56, "r²SCAN+rVV10": -3.73, "optB88-vdW": -3.69, "RPBE": -2.88}, {"member": "C54-TiSi₂(131)", "rev-vdW-DF2": -5.23, "r²SCAN+rVV10": -5.55, "optB88-vdW": -5.39, "RPBE": -4.47}, {"member": "TiN(100)", "rev-vdW-DF2": -3.77, "r²SCAN+rVV10": -4.15, "optB88-vdW": -4.03, "RPBE": -2.83}, {"member": "TiSi(210)", "rev-vdW-DF2": -4.0, "r²SCAN+rVV10": -4.18, "optB88-vdW": -4.12, "RPBE": -3.22}, {"member": "Ti₅Si₃(0001)", "note": "It has no spin in r²SCAN+rVV10, which would make the slab a stronger magnet. Its energy includes rev-vdW-DF2's change with spin less the clean slab's, of -0.05 eV. It had the program's warning on its electronic state: unconfirmed state. In DFT 1 of its 3 starts didn't stay whole, and the lowest of those became TiCl* + Cl*, so this minimum may be a high and short-lived one, whose energy is no guide to how strongly the face binds it.", "rev-vdW-DF2": -4.75, "r²SCAN+rVV10": -4.99, "optB88-vdW": -4.84, "RPBE": -3.96}, {"member": "γ-TiAl(110)", "note": "It has a moment, but r²SCAN+rVV10 would make the whole slab a magnet. So that method ran without spin, and its energy includes rev-vdW-DF2's change with spin, of -0.02 eV. It has a moment in RPBE that differs from rev-vdW-DF2's by over 2 μB, so that energy may include the slab's own magnetism.", "rev-vdW-DF2": -3.77, "r²SCAN+rVV10": -4.02, "optB88-vdW": -3.93, "RPBE": -3.3}], "agreement": {"margin": 0.05, "all methods but RPBE": {"on_each_member's_sign": {"agree": 8, "disagree": 0}, "on_each_pair's_order": {"agree": 23, "disagree": 0, "too_close_to_tell": 5}}, "all methods": {"on_each_member's_sign": {"agree": 8, "disagree": 0}, "on_each_pair's_order": {"agree": 19, "disagree": 4, "too_close_to_tell": 5}}, "r²SCAN+rVV10 against rev-vdW-DF2": {"on_each_member's_sign": {"agree": 8, "disagree": 0}, "on_each_pair's_order": {"agree": 23, "disagree": 0, "too_close_to_tell": 5}, "mean_difference": -0.265, "mean_absolute_difference_as_percent_of_the_mean_size": 6.5, "mean_absolute_difference_in_changes_between_members_as_percent_of_their_mean_size": 14.3}, "optB88-vdW against rev-vdW-DF2": {"on_each_member's_sign": {"agree": 8, "disagree": 0}, "on_each_pair's_order": {"agree": 24, "disagree": 0, "too_close_to_tell": 4}, "mean_difference": -0.142, "mean_absolute_difference_as_percent_of_the_mean_size": 3.5, "mean_absolute_difference_in_changes_between_members_as_percent_of_their_mean_size": 9.6}, "RPBE against rev-vdW-DF2": {"on_each_member's_sign": {"agree": 8, "disagree": 0}, "on_each_pair's_order": {"agree": 20, "disagree": 2, "too_close_to_tell": 6}, "mean_difference": 0.713, "mean_absolute_difference_as_percent_of_the_mean_size": 17.5, "mean_absolute_difference_in_changes_between_members_as_percent_of_their_mean_size": 26.6}}}]}